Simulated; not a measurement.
{"formula": "Ta", "space_group": "Im-3m", "property": "dilute substitutional solute", "of": {"solute": "Zr"}, "method": {"name": "r²SCAN supercell, relaxed in a fixed cell and corrected for its strain", "program": "dft", "known_error": "In pure non-magnetic metals, plain r²SCAN missed 22 measured heats of solution by 0.13 eV on average and up to 0.5, 32 changes of volume by 0.6 Å³ and up to 3.8, with transition metals' the worst, and 18 bindings with a vacancy by 0.07 eV and up to 0.2, and all three heats at saturation were 0.3 to 0.7 eV too high."}, "notes": ["One atom of Zr took the place of one of Ta in a supercell of 54 atoms that repeats every 9.9 Å, and the atoms were relaxed in the fixed cell.", "No site between the atoms was calculated. Each relaxation kept its starting symmetry, so a lower form with less would have been missed. Zero-point motion and the entropy of vibrations are left out.", "The values leave out spin–orbit coupling.", "The remaining notes are on the crystal's structure and ground state.", "A real form can lie above another if it is made at high pressure or temperature. DFT can also misrank two forms, as r²SCAN puts rutile above anatase, and hcp Co above bcc."], "caution": "The crystal's structure or ground state is in some doubt; see the notes after the results.", "values": {"replaces": "Ta", "heat_of_solution_from_its_element_eV": 0.61, "heat_of_solution_at_saturation_eV": 0.61, "change_of_volume_Å3_per_solute_atom": 4.1, "strongest_binding_with_a_neighbouring_vacancy_eV": 0.54}, "structure": {"cell": {"a": 3.305}, "sites": [["Ta", "2a", 0, 0, 0]], "relaxed_in": "r²SCAN", "starting_structure": "a measured one from the Crystallography Open Database"}, "ground_state": {"method": "r²SCAN", "program": "dft", "energy_above_hull_meV_per_atom": 9, "magnetic_order": "none"}, "notes_on_the_results": {"notes": ["Its heat of solution is 0.61 eV, counted from ω-Zr (space group P6/mmm, lower in r²SCAN than its usual form). None of the compounds of Zr that were calculated would form first, so the heat at saturation is the same. The higher that is, the less dissolves.", "Relaxing moves the nearest atoms: 14 Ta by 0.04 Å outwards on average. By the cell's stress and the host's bulk modulus, each atom of Zr would swell the crystal by 4.1 Å³, or 22% of a mean atom's volume. The Zr has next to no moment.", "Its binding energy with a vacancy of Ta at 2.86 Å is 0.54 eV, so they attract. There the Zr moves 0.52 Å towards the empty site, which is 18% of the way. With other neighbours it is −0.06 eV for Ta at 3.30 Å. Each is counted from the solute and the vacancy in cells of their own, with every cell corrected for its strain.", "The remaining notes are on the crystal's structure and ground state.", "The crystal lies 9 meV per atom above another structure of this formula, a measured one (COD 2105715) in space group P-42_1m."]}, "run_times": {"this_property": ["Choice of a supercell: 4 s on 16 vCPUs (Intel Xeon).", "r²SCAN single point, 3 runs (1 atom, 6,912 k-points): 4 to 5 s each on 4 vCPUs (AMD EPYC), summing to 14 s.", "r²SCAN single point, 8 runs: from 24 s (53 atoms, 3×3×3 k-mesh, spin-polarised) to 94 s (53 atoms, 128 k-points) on 16 vCPUs (AMD EPYC), summing to 6.8 min.", "r²SCAN relaxation in a fixed cell, 8 runs (3×3×3 k-mesh): from 13 s (54 atoms, 3 steps) to 67 s (53 atoms, 8 steps) on 16 vCPUs (AMD EPYC), summing to 4.8 min.", "Together these used 3.1 vCPU-hours.", "Its runs, timed or not, include those on the perfect crystal, but not any shared ones behind its elements' energies and its competing phases."]}}